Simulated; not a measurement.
{"formula": "YTe", "space_group": "Fm-3m", "property": "optical response and colour of a metal", "method": {"name": "r²SCAN+rVV10", "program": "dft", "known_error": "In our tests on 21 metals, its reflectance near 633 nm missed the measured one by 4 percentage points in the median, but by 19 to 28 in copper, TiN and AuAl₂, and in an earlier test by 38 in VN."}, "notes": ["The spectrum is that of independent particles, without local fields or spin–orbit coupling. The free electrons' damping isn't calculated, but taken as 0.1 eV. The transitions between bands are smeared by 0.1 eV, and their lifetimes, which would smooth peaks and dips, are left out.", "A reflectance is a flat surface's at normal incidence, and the colour is that of its mirror reflection in daylight. They and ε are means over polarisations. The film is free-standing and has that mean ε, and the sunlight is AM1.5G. The sphere is far smaller than the wavelength, and a value for a range is a mean over photon energy. The dip is the lowest clear local minimum from 390 to 750 nm, and its place is only rough.", "The lowest plasmon is taken as the first energy at which ε₁ rises through zero with an ε₂ under 2, or under 5 if that zero is sharp. The strongest peak of energy loss can lie far higher. Over 8 eV ε₁ often grazes zero, so the plasmon can be many eV wide, and another zero could have counted. Its energy hasn't been tested against measurement.", "The remaining notes are on the crystal's structure and ground state.", "A real form can lie above another if it is made at high pressure or temperature. DFT can also misrank two forms, as r²SCAN puts rutile above anatase, and hcp Co above bcc."], "caution": "The crystal's structure or ground state is in some doubt; see the notes after the results.", "values": {"unscreened_plasma_energy_of_free_electrons_eV": 5.89, "lowest_plasmon_eV": 16.1, "interband_onset_eV": null, "reflectance_percent": {"450 nm": 9, "550 nm": 27, "633 nm": 48, "650 nm": 52}, "permittivity_at_633_nm": {"ε1": -2.4, "ε2": 3.0}, "dip_in_reflectance": {"wavelength_nm": 470, "reflectance_percent": 8}, "interband_ε2": {"0.5 eV": 3.6, "0.75 eV": 2.0, "1 eV": 1.8, "1.25 eV": 1.7, "1.5 eV": 1.9, "2 eV": 2.5, "3 eV": 1.6, "5 eV": 8.9}, "plasmonic_quality_−ε1/ε2_at_633_nm": 0.82, "colour_CIELAB": {"L*": 60, "a*": 17, "b*": 40, "C*": 43}, "sunlight_absorbed_by_an_opaque_piece_percent": 41, "daylight_through_a_10_nm_film_percent": 77, "absorption_of_a_small_sphere_in_water_um2_per_um3": {"400 to 700 nm": 31, "700 to 1350 nm": 15}, "mean_interband_ε2_from_800_to_2500_nm": 2.0}, "structure": {"cell": {"a": 6.138}, "sites": [["Y", "4a", 0, 0, 0], ["Te", "4b", 0.5, 0.5, 0.5]], "relaxed_in": "r²SCAN+rVV10", "starting_structure": "a measured one from the Crystallography Open Database"}, "ground_state": {"method": "r²SCAN+rVV10", "program": "dft", "energy_above_hull_meV_per_atom": 35, "magnetic_order": "none"}, "notes_on_the_results": {"notes": ["The mean ε₁ first rises through zero at 2.34 eV, but with an ε₂ of 2.2 that is too damped to count as a plasmon. With such a loss a zero counts only if its width is under a fifth of its energy, and this one's width is 0.75 eV. The lowest zero that is sharp, or has little loss, is the plasmon at 16.10 eV.", "Up to 8 eV, the mean ε₂ of the transitions between bands has local peaks of 2.5 at 1.9 eV, 10 at 5.9 eV and 8.1 at 7.7 eV. It is already over 1 at 0.3 eV, the lowest energy that is looked at, so no onset is given. A clear window, in which it stays under 1 just above the plasmon, is looked for only where the plasmon lies under 5 eV.", "Between 0.5 and 5 eV, a small sphere of it in water absorbs with its most prominent peak at 1.86 eV, where its cross-section for each volume is 64 μm² per μm³ and ε is −3.2 + 3.1i. The sphere's plasmon needs ε₁ near −3.5 and a small ε₂.", "The remaining notes are on the crystal's structure and ground state.", "The crystal lies 35 meV per atom above another structure of this formula, one built by analogy with a form of ScTe, in space group P6_3/mmc."]}, "run_times": {"this_property": ["r²SCAN+rVV10 single point with independent-particle optics (2 atoms, 1,024 k-points, 22 empty bands): 21 s on 4 vCPUs (AMD EPYC)."]}}